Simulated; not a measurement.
{"formula": "Sc7Sn", "space_group": "Fm-3m", "property": "plasma frequency and Fermi velocity", "method": {"name": "r²SCAN", "program": "The DFT code and BoltzTraP2 26.3.1", "known_error": "In our tests on 28 metals, its plasma frequencies missed the measured ones by 13% in the median and were mostly too high, most of all in the magnets Fe and FeSn, at 1.7 and 2.6 times the measured."}, "notes": ["BoltzTraP2 interpolated the bands from 356 irreducible k-points. The sums over the Fermi surface are at 300 K, without spin–orbit coupling, averaged over magnetic domains. The plasma frequency is Drude's, unscreened. All electrons are taken to have one mean free path λ, which isn't calculated. Correlations that make electrons heavier are left out.", "These are the figures of the magnetic order that is given, and can change much with that order.", "The remaining notes are on the crystal's structure and ground state.", "r²SCAN can give a metal moments that are too large, or that the real one lacks, and can choose the wrong order."], "caution": "The crystal's structure or ground state is in some doubt; see the notes after the results.", "structure": {"cell": {"a": 9.171}, "sites": [["Sc", "4a", 0, 0, 0], ["Sc", "24d", 0, 0.25, 0.25], ["Sn", "4b", 0.5, 0.5, 0.5]], "relaxed_in": "r²SCAN", "starting_structure": "a calculated one from the Alexandria database"}, "values": {"plasma_frequency_eV": 1.85, "rms_fermi_velocity_1e5_m_per_s": 2.2, "resistivity_times_mean_free_path_1e-16_ohm_m2": 33.2}, "ground_state": {"method": "r²SCAN", "program": "dft", "energy_above_hull_meV_per_atom": 96, "magnetic_order": "antiferromagnetic", "kind_of_order_is_decided_in_this_method": false}, "notes_on_the_results": {"notes": ["On their own k-mesh, these sums have 0.65 states per eV and atom at the Fermi level.", "The remaining notes are on the crystal's structure and ground state.", "The magnetic order is undecided, since the lowest states are too close to rank with confidence."]}, "run_times": {"this_property": ["r²SCAN single point with band energies, 7 runs (16 atoms, 256 k-points, spin-polarised): from 33 s (bands at 30 k-points) to 1.8 min (bands at 320 k-points) on 16 vCPUs (AMD EPYC), summing to 7.4 min.", "BoltzTraP2, band interpolation and Boltzmann transport, 4 runs (16 atoms): from 6 s (34 bands, 30 irreducible k-points) to 8 s (38 bands, 356 irreducible k-points) on 4 vCPUs (AMD EPYC), summing to 26 s.", "Together these used 2.0 vCPU-hours."]}}